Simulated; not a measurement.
{"fragment": "SiH3", "formula": "SiH3", "face": "Rh(211)", "about": "Part of a network of reactions for the thermal atomic layer deposition of Rh on itself. The slab was cut from the crystal at rev-vdW-DF2's lattice (a = 3.811 Å), and is 8.4 Å thick, with its lowest 50% of atoms held. It has (111) terraces three atoms wide, between (100) steps. In rev-vdW-DF2's tests of this slab with Cl, CO and an adatom, a finer k-mesh than the energies' moved an energy of adsorption by up to 0.02 eV (1.3%), a wider cell (where the site was the same) by 0.006 eV (0.4%), and more held layers by 0.03 eV (1.7%), where the percentages are of those energies' mean size. The clean slab has no moment in rev-vdW-DF2, but r²SCAN+rVV10 has a magnetic state that is 2 meV an atom lower, which isn't used.", "method": "Plane-wave PAW DFT. rev-vdW-DF2 made the structures and vibrations, from starts that learned potentials proposed, and r²SCAN+rVV10, optB88-vdW and RPBE are single points on those structures. optB88-vdW is close kin to rev-vdW-DF2, so their agreement shows little, and RPBE has no dispersion, so it binds large fragments too weakly. A star marks what is adsorbed. Each fragment is alone in its cell on a clean face, where a film that grows is crowded and rough. Energies are electronic, with no zero-point energy unless they say so. The slab is Rh72, with its lowest 36 atoms held, in a cell of 1.07 nm² by 25 Å, with a dipole correction. Its k-mesh is 2×2 shifted for structures and 3×3 for energies, which are extrapolated from a Gaussian smearing of 0.2 eV. Each energy had a search for lower electronic states. rev-vdW-DF2's also tested for a magnet, and the other methods have spin only where it found one. Free molecules and solids were relaxed in rev-vdW-DF2 too, in cells and meshes of their own, and each method has one cutoff for them and the slab. Atoms count as bonded within 1.22 times the sum of their covalent radii plus 0.1 Å, and hollows of different stacking aren't told apart. Wavenumbers are with the slab held still, so by the reduced mass the stretch of a bond to one of its atoms is too low, by up to about half where that atom is much the lighter.", "search": "The learned potential PET-MAD relaxed 32 starts, which were made by docking it at random sites. It then tried 16 changes to the lowest. Another learned potential relaxed 96 more starts. DFT relaxed 3 of the proposed structures.", "known_errors": ["Against 9 binding energies of H, O and small molecules on Ru, Rh and Ir, derived from measurements, the mean absolute error was 0.33 eV (29% of the mean size) in rev-vdW-DF2, 0.49 (43%) in r²SCAN+rVV10, 0.33 (29%) in optB88-vdW and 0.29 (25%) in RPBE. In rev-vdW-DF2, all of them were too strong. RPBE's error is mostly that of NH₃ and two alkanes, which it binds too weakly or not at all. In rev-vdW-DF2, 7 differences between them of over 0.2 eV (0.61 on average) were 25% off, and 100% had the right sign. So rev-vdW-DF2 missed our pass mark (0.2 eV and 25%, with differences under 50% off and 85% right in sign). Trends between faces are barely tested. No measured case had a halogen, a precursor or a large ligand, or was on Mo or a compound.", "A random 75 early fragments were searched again, about three times as hard and from another seed. In rev-vdW-DF2 that found a state over 0.1 eV lower (3% of a mean formation energy) in 6 of them, by at most 0.8 eV. The larger ones among them had had about 50 to 65 starts on PET-MAD, where later ones have 112."], "first_starts_that_became_something_else_on_PET-MAD": {"SiH* + 2 H*": 20, "SiH2* + H*": 3}, "formation_energy_eV": {"reaction": "SiH4(g) → SiH3* + 0.5 H2(g)", "rev-vdW-DF2": -2.49, "r²SCAN+rVV10": -2.86, "optB88-vdW": -2.31, "RPBE": -1.9, "range": "0.96 eV, 40% of their mean size (0.55 eV without RPBE)", "signs": "agree"}, "in_rev-vdW-DF2": {"bonded": "Si to 3 Rh; H to 1 Rh (×2)", "bonds_to_the_slab_Å": {"Si1–Rh(s)": [2.3, 2.3, 2.33], "H2–Rh(s)": [1.65], "H4–Rh(s)": [1.65]}, "own_bonds_Å": {"Si1–H3": 1.49}, "bader_charge_e": 0.66, "bader_charges_e": {"Si1": 1.72, "H2": -0.22, "H3": -0.62, "H4": -0.22}, "work_function_eV": {"clean": 5.15, "with_it": 5.06}, "d_band_centre_of_the_bonded_atoms_when_clean_eV": -1.68, "largest_move_of_a_slab_atom_Å": 0.15, "wavenumbers_cm-1": "201 214 295 298 348 418 424 631 665 1754 1762 2146", "structure_Å": "Si1 0.00 0.00 1.41; H2 -0.41 1.83 1.74; H3 -0.37 -0.45 2.78; H4 1.88 -0.04 1.74; Rh(s) -0.68 -0.83 -0.66; Rh(s) 1.89 0.02 0.09; Rh(s) -0.36 1.85 0.09"}, "doubts": ["Some of these results are doubtful; see the notes after them."], "notes_on_the_results": {"doubts": ["In DFT 2 of its 3 starts didn't stay whole, and the lowest of those became SiH* + 2 H*, so this minimum may be a high and short-lived one, whose energy is no guide to how strongly the face binds it."]}, "run_times": ["a search for a fragment's poses with the learned potential PET-MAD (76 atoms): 178 s on 16 vCPUs (Intel Xeon).", "relaxations with a learned potential, and not DFT (76 atoms): 12 s on one shared H100.", "rev-vdW-DF2 relaxation of a slab, 4 runs (72 to 76 atoms): 34 to 224 s each on 16 vCPUs (AMD EPYC, Intel Xeon).", "rev-vdW-DF2 single point on a slab, with a search for lower electronic states, 3 runs (72 to 76 atoms): 25 to 455 s each on 16 vCPUs (AMD EPYC, Intel Xeon).", "r²SCAN+rVV10 single point on a slab, with a search for lower electronic states, 2 runs (72 to 76 atoms): 122 to 196 s each on 16 vCPUs (AMD EPYC).", "optB88-vdW single point on a slab, with a search for lower electronic states, 2 runs (72 to 76 atoms): 38 to 74 s each on 16 vCPUs (AMD EPYC).", "RPBE single point on a slab, with a search for lower electronic states, 2 runs (72 to 76 atoms): 29 to 49 s each on 16 vCPUs (AMD EPYC).", "rev-vdW-DF2 force constants of an adsorbate by finite differences in the DFT code (76 atoms): 360 s on 16 vCPUs (AMD EPYC)."]}